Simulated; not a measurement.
{"formula": "ZrOTe", "space_group": "P4/nmm", "property": "point defect", "of": {"defect": "N on Te's site"}, "method": {"name": "r²SCAN+rVV10 supercell at one k-point, searched from several starting structures in PBEsol, corrected for its size, and set against HSE06's band edges", "program": "VASP 6.6.1, with our DFT code for the band edges and the permittivity, and pydefect 0.10.1 for the correction", "known_error": "Twenty-four acceptors' levels were 0.26 eV from measured ones on average, and mostly too deep; formation energies were 0.5 eV off for Schottky and Frenkel pairs, nearly all in halides, and a like calculation of neutral oxygen vacancies was 0.8 eV off."}, "notes": ["Charges from +1 to −1 were calculated, in a supercell of 48 atoms whose images lie 10.3 Å apart. There, at one mean-value k-point, away from Γ, VASP relaxed ten defect structures with PBEsol, and then, with r²SCAN+rVV10, the best at each charge that the defect held. A relaxation stops, often at its first step in the second functional, once it is predicted to gain under 4 meV more in the first or 8 meV in the second, and that gain is counted. One that runs out of steps may have up to 50 meV left. The size correction (after Kumagai and Oba) uses a static permittivity of 11 to 24 by axis.", "N₂ and O₂ are taken as no richer than at 1000 K and 1 bar, and all else is at 0 K.", "The remaining notes are on the crystal's structure and ground state.", "With spin–orbit coupling a gap in r²SCAN+rVV10 is usually too narrow, so it needn't be nearer the real one than the gap without."], "caution": "Some of these results are doubtful; see the notes after them.", "structure": {"origin_choice": 2, "cell": {"a": 3.646, "c": 8.987}, "sites": [["Zr", "2c", 0.25, 0.25, 0.1334], ["O", "2a", 0.75, 0.25, 0], ["Te", "2c", 0.25, 0.25, 0.6818]], "relaxed_in": "r²SCAN+rVV10", "starting_structure": "a calculated one from the Alexandria database"}, "values": {"host_band_gap_eV": 1.29, "stable_charges": [1, -1], "transition_levels": [{"charges": "+1/-1", "above_valence_band_eV": 0.49, "below_conduction_band_eV": 0.8}], "formation_energy_with_fermi_level_at_valence_band_top_eV": {"+1": 2.26, "-1": 3.24}, "formation_energy_with_fermi_level_in_mid_gap_eV": 2.59, "growth_for_these_energies": {"favours_the_defect": "most", "chemical_potentials_from_elements_at_0_K_eV": {"N": -1.33, "Te": -0.15}, "in_equilibrium_with": ["the phases into which the crystal would decompose, in its place", "solid ZrTe₂ from the Materials Project", "solid ZrTe₃ from the Materials Project", "solid Zr₂N₂Te (structure by analogy)"]}}, "ground_state": {"method": "r²SCAN+rVV10", "program": "our DFT code", "energy_above_hull_meV_per_atom": 21, "magnetic_order": "none"}, "notes_on_the_results": {"notes": ["Aligned by the mean electrostatic potential, HSE06's valence-band top lies 0.21 eV below r²SCAN+rVV10's, and its conduction-band bottom 0.25 eV above r²SCAN+rVV10's, whose gap is 0.84 eV with the supercell's settings. These values leave out spin–orbit coupling, which narrows the ground state's gap by 0.23 eV. Unless it is said below, a deep level stays put while those edges move, so its depth changes by that edge's shift.", "The level (+1/−1) takes more than one electron at once (negative U), and there the charge 0 lies 0.47 eV higher by a hydrogen-like estimate.", "At a charge of −1, it has 4 Zr at 2.02 to 3.12 Å, 4 O at 2.56 to 3.13 Å and 3 Te at 3.37 to 3.69 Å, where Te had 4 Zr at 3.07 Å, 4 O at 3.39 Å and 4 Te at 3.65 Å (of which 1 Te is now 3.97 Å away), and lies 1.0 Å off the site. At a charge of +1, it has 2 Zr at 2.07 Å, 1 Te at 2.14 Å and 3 O at 2.61 to 3.58 Å, where Te had 4 Zr at 3.07 Å, 4 O at 3.39 Å and 4 Te at 3.65 Å (of which 2 Zr are now 4.61 Å away, 1 O is now 4.58 Å away and 3 Te are now 4.06 to 5.53 Å away), and lies 2.1 Å off the site.", "These energies put the crystal 21 meV per atom above its competing phases of other formulas, which is within the functional's error, so it is taken as level with them, which narrows the chemical potentials' range or fixes them.", "At a charge of +1 it has moved so far that it is really an interstitial beside a vacancy. Only the nearest neighbours are listed, so longer bonds may be left out.", "The remaining notes are on the crystal's structure and ground state.", "At its size, the gap in r²SCAN+rVV10 is typically 20 to 40% too narrow, by our tests, and can be under half the real one."]}, "run_times": {"this_property": ["Our DFT code, r²SCAN single point, 2 runs (6 atoms): 6 s (100 k-points) and 6 s (294 k-points) on 4 vCPUs (AMD EPYC).", "Our DFT code, r²SCAN single point with band energies, 2 runs (6 atoms, 196 k-points): 7 s (bands at 17 k-points) and 11 s (bands at 123 k-points) on 4 vCPUs (AMD EPYC).", "Our DFT code, HSE06 single point with band energies (6 atoms, 128 k-points, bands at 2 k-points): 37 s on 16 vCPUs (Intel Xeon).", "Our DFT code, r²SCAN single point with band energies (6 atoms, 144 k-points, bands at 4 k-points): 7 s on 4 vCPUs (Intel Xeon).", "Our DFT code, r²SCAN DFPT Γ-point phonons, permittivity and Born charges with their ground state (6 atoms, 196 k-points, 1,176-point k-mesh for the density and further k-points of its own for the field's response): 56 s on 16 vCPUs (Intel Xeon).", "pydefect, finite-size charge corrections, 8 runs: 2 to 3 s each on 4 vCPUs, summing to 17 s.", "Its runs, timed or not, include those on the perfect crystal, and any on an element, but not those behind its hull of competing phases."]}}